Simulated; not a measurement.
{"formula": "Nb3N", "space_group": "Pnma", "property": "plasma frequency and Fermi velocity", "method": {"name": "r²SCAN", "program": "The DFT code and BoltzTraP2 26.3.1", "known_error": "In our tests on 28 metals, its plasma frequencies missed the measured ones by 13% in the median and were mostly too high, most of all in the magnets Fe and FeSn, at 1.7 and 2.6 times the measured."}, "notes": ["BoltzTraP2 interpolated the bands from 2556 irreducible k-points. The sums over the Fermi surface are at 300 K, without spin–orbit coupling. The plasma frequency is Drude's, unscreened. All electrons are taken to have one mean free path λ, which isn't calculated. Correlations that make electrons heavier are left out."], "caution": "Some of these results are doubtful; see the notes after them.", "values": {"plasma_frequency_eV": 1.45, "rms_fermi_velocity_1e5_m_per_s": 2.12, "resistivity_times_mean_free_path_1e-16_ohm_m2": 56.4, "lowest_plasma_frequency_eV": 1.37, "highest_plasma_frequency_eV": 1.59, "resistivity_times_mean_free_path_along_best_axis_1e-16_ohm_m2": 49.2, "resistivity_times_mean_free_path_along_worst_axis_1e-16_ohm_m2": 63.4}, "structure": {"cell": {"a": 5.517, "b": 8.014, "c": 5.471}, "sites": [["Nb", "4c", 0.0722, 0.25, 0.1332], ["Nb", "8d", 0.1637, 0.0732, 0.6577], ["N", "4a", 0, 0, 0]], "relaxed_in": "r²SCAN", "starting_structure": "a calculated one from the Alexandria database"}, "ground_state": {"method": "r²SCAN", "program": "dft", "energy_above_hull_meV_per_atom": 76, "magnetic_order": "none"}, "notes_on_the_results": {"notes": ["The plasma frequency is 1.59 eV along c, 1.39 along b and 1.37 along a, with a root mean square of 1.45. On their own k-mesh, these sums have 0.27 states per eV and atom at the Fermi level.", "The resistivity times λ is 49.2 × 10⁻¹⁶ Ω m² along c, 58.5 along b and 63.4 along a, with a harmonic mean of 56.4.", "In this method it has few carriers, whose number rests on a slight overlap of the bands, so these figures are only rough."]}, "run_times": {"this_property": ["r²SCAN single point with band energies, 10 runs (16 atoms, 200 k-points): from 12 s (bands at 64 k-points) to 53 s (bands at 1,278 k-points) on 16 vCPUs (AMD EPYC), summing to 4.7 min.", "BoltzTraP2, band interpolation and Boltzmann transport, 5 runs (16 atoms, 9 bands): from 3 s (64 irreducible k-points) to 35 s (2,556 irreducible k-points) on 4 vCPUs (AMD EPYC), summing to 51 s.", "Together these used 78 vCPU-minutes."]}}